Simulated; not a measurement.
{"material": "amorphous Al₇₆Zr₂₄ oxynitride with 40% N", "family": "silicate glasses and oxynitrides", "design": {"base": "Al", "second": "Zr", "second_percent": 24, "third": null, "third_percent": 0, "fourth": null, "fourth_percent": 0, "nitrogen": 40}, "nominal_atomic_percent": {"Al": 32.34, "N": 22.98, "O": 34.47, "Zr": 10.21}, "method": "One cell of this glass, which learned potentials quenched from the melt and DFT then relaxed. One cell's values scatter about the glass's. Springs kept the hot anions from pairing. So fast a quench leaves more disorder than a real glass has, and the composition may really crystallise or unmix. VASP then calculated the cells in r²SCAN+rVV10 at one k-point, without spin. A cell counts as relaxed if no force is over 0.15 eV/Å. A learned potential proposes how the ions follow a strain or a field, and directions in which it slides are pinned. That can leave one cell's modulus a fifth too high. The moduli are Voigt's averages, an upper bound. Neighbours are counted within 1.32 times the cation's usual distance to its three nearest anions, and their means are over the cations. The mean bond length averages each kind of bond's median. The formation energy is from the elements' crystals and molecules, whose runs had their own cutoff and k-meshes, with no correction. The electrons' responses are plain r²SCAN's. The spectrum is of independent electrons on a finer mesh, with the empty bands raised by HSE06's shift. Tauc's line is fitted where α is 30,000 to 200,000 per cm, and no gap is given where it ends well below the cells' lowest transitions. The index is at 633 nm, from ε∞ in a finite field, with that spectrum's dispersion.", "check_against_measurements": {"summary": "Against measurements on dense films and bulk glasses of oxides and oxynitrides, this method's mean error, and its root-mean-square error in a change, were: density 1% low and 5% (45 cases); Young's modulus 18% low and 21% (29 cases); index 1% high and 3% (34 cases); dielectric constant κ 3% low and 37% (76 cases); Tauc gap 13% low and 23% (31 cases, and 1 with no value). Over amorphous materials of all sorts, they were 1% high and 2% for 50 bond lengths, and 1% high and 13% for 53 coordination numbers. No formation energy or thermal conductivity was compared.", "properties": {"density": {"bar": "met", "least_change_taken_as_resolved": "12%"}, "Young's modulus": {"bar": "missed, with an error in a change of 21% (23% among films), against a bar of 11% and 64% for predicting no change", "least_change_taken_as_resolved": "26%"}, "refractive index": {"bar": "missed, with an error in a change of 4.1% among films, against a bar of 3.5% and 19% for predicting no change", "least_change_taken_as_resolved": "7%"}, "dielectric constant κ": {"bar": "missed, with an error in a change of 37% (45% among films), against a bar of 15% and 90% for predicting no change", "least_change_taken_as_resolved": "45%"}, "Tauc gap": {"bar": "missed, with an error in a change of 23%, against a bar of 9% and 39% for predicting no change", "least_change_taken_as_resolved": "26%"}, "mean bond length": {"bar": "missed, with an error in a change of 2.7% among films, against a bar of 2% and 22% for predicting no change", "least_change_taken_as_resolved": "4%"}, "mean coordination number": {"bar": "missed, with an error in a change of 13% (15% among films), against a bar of 10% and 69% for predicting no change", "least_change_taken_as_resolved": "17%"}}}, "atoms_in_the_cell": {"Al": 33, "N": 23, "O": 35, "Zr": 10}, "density_g_per_cm3": 3.691, "youngs_modulus_gpa": 173.097, "mean_coordination": 4.488, "mean_bond_length_angstrom": 1.926, "formation_energy_ev_per_atom": -2.482, "static_dielectric_constant": 11.098, "refractive_index": 2.008, "tauc_gap_ev": 3.995, "bulk_modulus_gpa": 144.92, "shear_modulus_gpa": 66.528, "electronic_dielectric_constant": 3.887, "hse06_gap_between_levels_at_gamma_ev": 3.785, "failures": [], "structure_from_the_learned_potential": {"cubic_cell_side_angstrom": 10.651, "positions_angstrom": {"Al": [[1.297, 6.92, 6.758], [10.069, 2.528, 3.928], [9.753, 2.376, 9.357], [4.866, 6.359, 0.486], [4.406, 9.393, 0.151], [1.707, 1.167, 0.541], [8.188, 4.989, 7.977], [6.341, 7.757, 2.132], [10.321, 7.952, 4.111], [5.475, 4.072, 9.314], [2.104, 9.331, 5.726], [0.96, 5.265, 3.979], [7.047, 2.351, 4.215], [5.077, 5.307, 3.62], [9.186, 8.425, 1.89], [8.432, 5.185, 4.717], [9.233, 0.174, 3.957], [5.146, 1.534, 1.725], [1.768, 9.616, 2.518], [3.688, 2.294, 9.83], [4.004, 3.426, 5.364], [8.256, 2.094, 1.446], [1.998, 10.208, 8.855], [10.521, 9.191, 10.173], [8.911, 0.864, 6.592], [4.276, 9.597, 3.174], [4.604, 1.006, 5.124], [6.221, 2.595, 7.292], [2.965, 7.102, 4.662], [10.07, 8.693, 7.092], [2.739, 4.566, 7.898], [0.088, 3.689, 1.327], [3.201, 7.198, 9.086]], "N": [[9.575, 4.111, 8.78], [7.679, 0.708, 4.849], [6.499, 4.332, 7.838], [3.486, 9.139, 9.168], [8.801, 9.015, 3.682], [0.509, 8.443, 5.645], [0.372, 8.385, 2.368], [6.046, 4.992, 0.102], [2.802, 9.033, 4.064], [5.35, 2.15, 8.988], [5.662, 8.09, 0.458], [10.354, 1.179, 5.181], [3.929, 3.936, 3.599], [6.663, 2.474, 2.326], [3.428, 2.09, 1.041], [5.652, 2.509, 5.521], [3.167, 6.744, 0.194], [8.385, 1.577, 10.368], [4.909, 6.884, 8.295], [1.904, 6.125, 8.316], [7.963, 7.045, 1.561], [2.934, 1.869, 5.185], [0.728, 3.6, 3.143]], "O": [[3.391, 9.421, 1.619], [8.698, 9.68, 6.663], [8.625, 3.421, 4.489], [0.179, 7.501, 10.423], [9.387, 1.398, 2.659], [4.599, 6.445, 4.847], [7.981, 5.666, 6.3], [5.289, 6.308, 2.233], [10.257, 6.969, 7.485], [5.143, 10.172, 5.889], [2.966, 7.922, 6.445], [5.882, 8.882, 3.383], [4.009, 4.589, 6.659], [4.591, 0.706, 3.305], [9.946, 6.076, 4.12], [3.636, 4.017, 9.328], [1.514, 0.708, 2.364], [8.896, 9.227, 0.248], [6.9, 5.191, 3.769], [2.167, 10.519, 7.031], [8.976, 3.798, 1.463], [1.741, 5.829, 5.447], [1.592, 3.419, 7.294], [6.394, 7.931, 6.339], [8.304, 6.461, 9.051], [5.479, 0.228, 0.487], [2.132, 6.323, 3.129], [6.593, 9.424, 8.836], [10.166, 1.406, 7.875], [0.621, 5.126, 0.54], [0.387, 2.367, 0.187], [7.516, 1.429, 7.574], [1.199, 10.178, 0.02], [2.361, 1.257, 9.334], [0.282, 9.422, 8.477]], "Zr": [[2.651, 2.448, 3.092], [10.593, 5.808, 9.196], [4.986, 8.857, 7.604], [1.523, 6.789, 1.226], [1.25, 1.672, 6.594], [7.424, 7.877, 10.074], [7.314, 4.97, 1.633], [6.812, 0.757, 9.497], [7.122, 9.397, 5.117], [5.708, 5.973, 6.691]]}}, "structure_relaxed_by_dft": {"cubic_cell_side_angstrom": 10.649, "positions_angstrom": {"Al": [[1.297, 6.929, 6.759], [10.066, 2.53, 3.933], [9.748, 2.374, 9.365], [4.859, 6.344, 0.49], [4.419, 9.388, 0.155], [1.707, 1.171, 0.544], [8.188, 4.987, 7.975], [6.347, 7.743, 2.126], [10.324, 7.956, 4.112], [5.468, 4.063, 9.309], [2.11, 9.339, 5.723], [0.967, 5.266, 3.985], [7.046, 2.347, 4.214], [5.074, 5.302, 3.621], [9.187, 8.419, 1.886], [8.432, 5.187, 4.713], [9.246, 0.169, 3.958], [5.139, 1.533, 1.719], [1.776, 9.609, 2.512], [3.679, 2.293, 9.824], [3.988, 3.426, 5.361], [8.248, 2.093, 1.45], [1.999, 10.203, 8.856], [10.525, 9.196, 10.176], [8.897, 0.864, 6.576], [4.286, 9.591, 3.182], [4.6, 1.013, 5.123], [6.215, 2.598, 7.286], [2.965, 7.105, 4.66], [10.066, 8.695, 7.095], [2.738, 4.572, 7.889], [0.083, 3.689, 1.328], [3.207, 7.197, 9.096]], "N": [[9.579, 4.108, 8.775], [7.694, 0.711, 4.861], [6.495, 4.333, 7.839], [3.497, 9.136, 9.171], [8.8, 9.013, 3.68], [0.515, 8.45, 5.647], [0.374, 8.394, 2.371], [6.036, 4.981, 0.1], [2.802, 9.029, 4.061], [5.34, 2.147, 8.977], [5.663, 8.071, 0.45], [10.358, 1.182, 5.186], [3.925, 3.927, 3.592], [6.654, 2.478, 2.326], [3.424, 2.073, 1.033], [5.648, 2.518, 5.513], [3.164, 6.742, 0.2], [8.369, 1.595, 10.368], [4.914, 6.88, 8.306], [1.906, 6.133, 8.32], [7.97, 7.041, 1.548], [2.928, 1.863, 5.186], [0.728, 3.601, 3.148]], "O": [[3.407, 9.429, 1.622], [8.696, 9.679, 6.661], [8.625, 3.424, 4.494], [0.184, 7.505, 10.429], [9.37, 1.402, 2.669], [4.596, 6.44, 4.845], [7.982, 5.664, 6.3], [5.298, 6.291, 2.227], [10.259, 6.972, 7.484], [5.133, 10.178, 5.885], [2.971, 7.935, 6.452], [5.891, 8.876, 3.37], [4.012, 4.584, 6.659], [4.591, 0.706, 3.306], [9.945, 6.077, 4.12], [3.63, 4.016, 9.32], [1.511, 0.705, 2.363], [8.894, 9.224, 0.242], [6.897, 5.193, 3.775], [2.172, 10.519, 7.032], [8.972, 3.798, 1.466], [1.745, 5.84, 5.449], [1.581, 3.442, 7.269], [6.386, 7.929, 6.327], [8.306, 6.452, 9.053], [5.497, 0.227, 0.485], [2.134, 6.33, 3.13], [6.587, 9.416, 8.823], [10.154, 1.394, 7.884], [0.63, 5.115, 0.531], [0.38, 2.363, 0.193], [7.512, 1.436, 7.571], [1.213, 10.179, 0.017], [2.343, 1.269, 9.31], [0.292, 9.412, 8.478]], "Zr": [[2.643, 2.433, 3.106], [10.592, 5.813, 9.196], [4.963, 8.851, 7.586], [1.523, 6.784, 1.229], [1.235, 1.671, 6.626], [7.422, 7.884, 10.061], [7.301, 4.958, 1.629], [6.811, 0.756, 9.486], [7.125, 9.399, 5.109], [5.71, 5.967, 6.69]]}}, "run_times": ["melt and quench on the learned potential PET-MAD-S 1.6 (with VASP's single points, to correct its pressure), 6 runs (99 to 101 atoms): 5,916 to 6,649 s each on 4 vCPUs (AMD EPYC).", "r²SCAN+rVV10 relaxation in VASP, 6 runs (99 to 101 atoms): 161 to 403 s each on 16 vCPUs (AMD EPYC, Intel Xeon).", "r²SCAN response to a field in VASP, 4 runs (99 to 101 atoms): 703 to 1,583 s each on 16 vCPUs (AMD EPYC, Intel Xeon).", "r²SCAN+rVV10 force constants in VASP, 4 runs (99 to 101 atoms): 479 to 611 s each on 16 vCPUs (AMD EPYC).", "r²SCAN+rVV10 elastic constants in VASP, 6 runs (99 to 101 atoms): 458 to 905 s each on 16 vCPUs (AMD EPYC, Intel Xeon).", "HSE06 levels in VASP, 4 runs (99 to 101 atoms): 125 to 179 s each on 16 vCPUs (AMD EPYC, Intel Xeon).", "r²SCAN optical spectrum in VASP, 4 runs (99 to 101 atoms): 424 to 707 s each on 16 vCPUs (AMD EPYC, Intel Xeon)."]}